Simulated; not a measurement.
{"material": "amorphous SiO₂/largely crystalline HfO₂ with an oxide layer of 50% Na and 50% Tc, at 10.9×10¹⁴ cations/cm²", "family": "thinner and thicker dipole layers between amorphous silica and largely crystalline hafnia", "design": {"dopant": "Na", "codopant": "Tc", "share": 50, "cations": 12}, "added_cations_1e14_per_cm2": {"Na": 5.44, "Tc": 5.44}, "method": "Learned potentials made this structure. NEP89 quenched the two films, and PET-MAD relaxed them, and then, with every mass set to 25 u, melted the middle of the stack at 5000 K, held it at 3200 K for 4.5 ps, cooled it to 1400 K in 9 ps and then to 100 K, and relaxed it. r²SCAN at 500 eV (PAW, Γ point, dipole correction) then relaxed it for up to 12 steps, towards 0.12 eV/Å. Atoms tagged 0 stayed where the potentials put them, and those tagged 2 moved as one body. The undoped stacks' and crystalline oxides' values were calculated beforehand in the DFT code, with the same PAW files. A threshold shift is the vacuum step of a blank, which is the same stack with a layer of HfO₂, less this stack's. In trials with Tc alone, at eight cations a cell, no chain of bonds joined the silica to the hafnia in 8 of 11 cells. The shift of such a cell is that of two separate faces with the oxide between them, and not of a bonded gate stack. The blank's layer has as many cations as this one. What HSE06 adds to the blank is taken from a blank with eight. No cell was tested for whether bonds still join the silica to the hafnia.", "check_against_measurements": "At this dose the method failed its check. With La, Al and Y, mean shifts from the blank were 0.37 V off, where predicting no shift gives 0.29, though the three came out in the measured order. From the stack with no layer, which wasn't the check's zero, they were 0.20 V off. The measured values were interpolated or scaled from other doses, and the other elements and quantities are unchecked at this one. No measured shift was compared for Na. No measured shift was compared for Tc.", "limits": "There is no silicon channel, gate metal or fixed charge, and the layer was put at the interface by hand. The potentials have no explicit long-range electrostatics. PET-MAD's energies favour large dipoles more than r²SCAN's do, so it probably exaggerates differences between layers. The slab's free faces can set its gap. The melt's height is fixed by an assumed volume for each oxide, which the added thickness mostly repeats.", "note": "This is one small glass. Its step scatters from glass to glass by 0.6 to 1.2 V, depending on the layer, so only the mean of many is a prediction. A state's shares are as the DFT code divides it among the atoms, and another division would give other shares.", "zero_of_the_shifts": "The blank only adds HfO₂ to HfO₂, which should shift nothing, yet its vacuum step lies 0.41 ± 0.05 V from that of the stack with no layer, for an unknown cause. So the zero of these shifts is unsure by about that much, and those from the blank were mostly more negative than the measured ones.", "r2SCAN": {"vacuum_step_hafnia_less_silica_eV": 1.276, "slab_gap_eV": 1.22, "highest_filled_state_shares": {"O": 0.95, "Si": 0.0, "Hf": 0.05, "Tc": 0.0, "Na": 0.0}, "lowest_empty_state_shares": {"O": 0.46, "Si": 0.0, "Hf": 0.01, "Tc": 0.51, "Na": 0.02}, "threshold_shift_V": -3.122, "largest_force_left_eV_per_angstrom": 1.975, "dopants": {"Na": {"effective_coordination_number": 4.37, "oxygen_bond_angstrom": 2.356, "share_of_its_oxygens_on_Si": 0.04, "share_of_its_oxygens_on_Hf": 0.31}, "Tc": {"effective_coordination_number": 3.99, "oxygen_bond_angstrom": 1.713, "share_of_its_oxygens_on_Si": 0.0, "share_of_its_oxygens_on_Hf": 0.25}}, "Si_O_Si_bridges": 48, "oxygens_on_one_Si": 0, "O_O_bonds": 0}, "structure_from_the_learned_potentials": {"cell_angstrom": [10.5, 10.5, 32.0], "elements": "O O Si O O O O Si Si O O Si O O O Si O O Si Si Si O O Si O O O Si O O Si Si O O O O O Si Si O O O Si Si O O Si O O Si O O O O O O O O O Si O Si Si O O O O Si Si O O Si O Hf O Hf O Hf Hf O O Hf Hf O O O O Hf O O O O O O O Hf O Hf O Hf O Hf O O Hf O O Hf O O O Hf O Hf O O O O O Hf O O O Hf O O O O Hf Hf O Hf Hf Hf O O O Hf O O O O O Hf O Tc O O O Na O O O O O O O Tc O O Na O O O O Tc Na O Tc O Tc Tc O O Na Na O O O Na", "tags": "011101000101001110010010000011001100010010101110111010100001101011110111112211121121222211222112111112122111222222221111121112121221121222211222111111111111111111111111111111111111", "positions_angstrom": [[2.293, 9.936, 7.171], [7.767, 0.51, 10.043], [5.129, 7.561, 12.008], [2.973, 5.455, 10.659], [10.026, 10.475, 7.376], [9.444, 6.9, 12.285], [7.614, 9.796, 6.067], [3.198, 8.731, 6.577], [0.568, 2.601, 8.644], [4.083, 1.327, 12.558], [9.346, 1.275, 5.279], [3.986, 10.497, 11.563], [1.461, 1.271, 8.652], [9.196, 4.045, 5.411], [5.732, 3.214, 12.385], [6.397, 6.056, 9.744], [6.664, 7.429, 12.626], [6.15, 9.936, 8.223], [1.002, 10.329, 8.071], [7.046, 3.779, 11.604], [3.392, 6.002, 7.453], [3.493, 7.612, 7.73], [7.688, 5.003, 12.462], [0.441, 7.893, 5.776], [5.853, 1.203, 6.261], [0.282, 7.858, 7.418], [1.754, 5.787, 7.519], [6.083, 5.442, 6.718], [7.779, 6.674, 10.352], [5.064, 0.292, 10.407], [0.398, 6.431, 8.228], [9.341, 2.633, 6.2], [6.446, 4.488, 10.244], [3.762, 2.982, 10.494], [2.081, 8.043, 5.504], [0.166, 2.857, 7.102], [4.703, 9.292, 6.095], [3.012, 4.174, 9.678], [6.062, 10.117, 6.606], [10.09, 9.16, 5.195], [3.244, 4.04, 12.832], [6.029, 2.026, 8.722], [2.907, 5.553, 12.26], [9.2, 10.286, 5.971], [0.787, 9.455, 9.404], [1.5, 3.747, 9.303], [0.889, 9.964, 10.929], [9.614, 5.577, 7.633], [10.159, 0.531, 11.236], [4.167, 2.898, 12.067], [9.715, 2.419, 9.511], [6.267, 6.156, 8.161], [4.071, 6.577, 12.811], [4.55, 5.86, 6.252], [2.434, 10.446, 11.157], [10.116, 6.56, 5.265], [7.469, 5.895, 5.945], [5.995, 3.833, 6.722], [8.076, 2.392, 7.18], [6.274, 0.559, 9.381], [4.531, 9.073, 12.193], [9.087, 5.544, 6.056], [8.965, 1.48, 10.591], [3.85, 4.76, 8.423], [0.743, 8.573, 11.741], [1.393, 6.142, 12.471], [5.246, 6.977, 10.486], [0.378, 7.025, 11.488], [6.465, 2.39, 7.204], [8.143, 2.584, 11.503], [0.376, 6.582, 9.884], [7.907, 6.54, 11.973], [6.089, 6.783, 23.102], [1.202, 0.464, 22.62], [4.605, 0.408, 24.795], [8.097, 1.669, 26.374], [8.254, 3.749, 21.507], [1.212, 5.583, 22.642], [4.866, 0.348, 21.593], [6.343, 2.82, 26.803], [7.758, 9.157, 20.468], [6.434, 8.15, 21.765], [9.843, 4.255, 25.272], [10.003, 9.824, 23.084], [4.604, 5.657, 24.79], [9.85, 0.379, 26.748], [1.094, 0.413, 24.791], [4.599, 6.917, 26.371], [6.068, 4.143, 18.437], [6.146, 4.724, 15.721], [9.853, 8.07, 26.801], [8.1, 8.385, 24.988], [4.602, 8.384, 24.983], [4.426, 3.814, 21.016], [6.396, 1.693, 21.374], [4.598, 1.67, 26.374], [5.424, 0.316, 19.611], [4.666, 5.26, 22.602], [2.846, 4.316, 23.169], [7.922, 5.48, 22.665], [6.425, 5.593, 20.992], [1.095, 1.67, 26.373], [7.931, 2.457, 19.237], [1.094, 3.137, 24.982], [1.096, 6.92, 26.368], [3.174, 6.633, 22.268], [1.31, 4.667, 20.913], [9.751, 2.686, 20.515], [6.354, 0.379, 26.746], [4.597, 3.131, 24.979], [2.846, 5.628, 26.734], [9.85, 9.507, 25.275], [8.093, 5.663, 24.791], [2.846, 4.25, 25.269], [8.094, 3.136, 24.984], [1.089, 5.66, 24.788], [3.124, 3.549, 18.624], [1.239, 3.664, 16.488], [6.221, 9.764, 22.874], [7.418, 0.541, 19.718], [8.445, 7.36, 22.087], [2.847, 8.067, 26.8], [0.704, 7.421, 21.965], [2.367, 3.05, 20.664], [9.863, 4.858, 23.149], [6.348, 5.628, 26.747], [2.671, 10.364, 18.482], [6.347, 8.069, 26.805], [2.56, 8.335, 21.509], [6.353, 9.503, 25.277], [8.105, 0.412, 24.793], [9.689, 8.839, 21.357], [6.451, 3.627, 20.495], [6.346, 4.254, 25.274], [6.334, 4.173, 23.202], [9.845, 2.821, 26.801], [2.847, 0.378, 26.742], [8.099, 6.917, 26.375], [2.846, 2.819, 26.799], [2.744, 9.626, 23.075], [0.672, 2.292, 21.987], [1.099, 8.387, 24.977], [9.844, 5.629, 26.744], [2.85, 9.503, 25.274], [3.323, 5.458, 16.495], [1.794, 0.091, 14.895], [2.435, 7.699, 19.473], [3.086, 1.296, 21.58], [0.883, 8.638, 17.302], [0.217, 7.132, 15.157], [3.581, 8.252, 16.948], [8.896, 8.428, 15.772], [7.966, 10.354, 17.721], [9.505, 4.758, 19.375], [1.404, 8.959, 14.531], [6.176, 8.793, 16.165], [0.857, 2.47, 19.382], [2.862, 3.874, 16.932], [8.5, 3.808, 16.763], [0.826, 0.676, 16.181], [10.211, 2.229, 17.36], [9.177, 0.772, 20.805], [4.563, 8.818, 21.086], [7.631, 0.224, 14.913], [7.851, 6.499, 17.948], [7.694, 9.566, 16.159], [4.496, 0.768, 17.548], [6.353, 2.077, 16.53], [2.39, 8.739, 18.063], [10.484, 6.12, 17.173], [6.808, 3.696, 16.907], [9.432, 6.241, 18.511], [1.066, 9.754, 20.983], [1.47, 1.054, 13.543], [4.944, 6.85, 15.708], [7.843, 1.731, 23.056], [3.814, 2.754, 16.054], [3.481, 0.171, 15.313], [9.902, 7.595, 19.5], [5.371, 1.293, 14.546]]}, "structure_after_r2SCAN": {"cell_angstrom": [10.5, 10.5, 32.0], "elements": "O O Si O O O O Si Si O O Si O O O Si O O Si Si Si O O Si O O O Si O O Si Si O O O O O Si Si O O O Si Si O O Si O O Si O O O O O O O O O Si O Si Si O O O O Si Si O O Si O Hf O Hf O Hf Hf O O Hf Hf O O O O Hf O O O O O O O Hf O Hf O Hf O Hf O O Hf O O Hf O O O Hf O Hf O O O O O Hf O O O Hf O O O O Hf Hf O Hf Hf Hf O O O Hf O O O O O Hf O Tc O O O Na O O O O O O O Tc O O Na O O O O Tc Na O Tc O Tc Tc O O Na Na O O O Na", "tags": "011101000101001110010010000011001100010010101110111010100001101011110111112211121121222211222112111112122111222222221111121112121221121222211222111111111111111111111111111111111111", "positions_angstrom": [[2.293, 9.936, 7.171], [7.769, 0.507, 10.032], [5.106, 7.554, 12.009], [2.993, 5.434, 10.643], [10.026, 10.475, 7.376], [9.42, 6.894, 12.255], [7.614, 9.796, 6.067], [3.198, 8.731, 6.577], [0.568, 2.601, 8.644], [3.992, 1.314, 12.595], [9.346, 1.275, 5.279], [3.971, 10.498, 11.58], [1.461, 1.271, 8.652], [9.196, 4.045, 5.411], [5.711, 3.192, 12.33], [6.378, 6.059, 9.745], [6.65, 7.434, 12.596], [6.15, 9.936, 8.223], [1.002, 10.329, 8.071], [7.023, 3.774, 11.586], [3.392, 6.002, 7.453], [3.493, 7.612, 7.73], [7.661, 5.004, 12.44], [0.441, 7.893, 5.776], [5.853, 1.203, 6.261], [0.282, 7.858, 7.418], [1.754, 5.787, 7.519], [6.083, 5.442, 6.718], [7.767, 6.672, 10.328], [5.076, 0.318, 10.443], [0.398, 6.431, 8.228], [9.341, 2.633, 6.2], [6.436, 4.487, 10.22], [3.739, 2.948, 10.491], [2.081, 8.043, 5.504], [0.166, 2.857, 7.102], [4.703, 9.292, 6.095], [3.016, 4.154, 9.676], [6.062, 10.117, 6.606], [10.09, 9.16, 5.195], [3.221, 4.017, 12.82], [6.029, 2.026, 8.722], [2.892, 5.529, 12.245], [9.2, 10.286, 5.971], [0.773, 9.467, 9.408], [1.5, 3.749, 9.287], [0.887, 9.953, 10.955], [9.614, 5.577, 7.633], [10.155, 0.534, 11.246], [4.146, 2.872, 12.074], [9.716, 2.411, 9.506], [6.267, 6.156, 8.161], [4.036, 6.567, 12.765], [4.55, 5.86, 6.252], [2.43, 10.457, 11.123], [10.116, 6.56, 5.265], [7.469, 5.895, 5.945], [5.995, 3.833, 6.722], [8.076, 2.392, 7.18], [6.267, 0.559, 9.394], [4.499, 9.065, 12.183], [9.087, 5.544, 6.056], [8.963, 1.478, 10.591], [3.85, 4.76, 8.423], [0.765, 8.535, 11.716], [1.364, 6.065, 12.406], [5.234, 6.991, 10.471], [0.364, 6.996, 11.486], [6.465, 2.39, 7.204], [8.138, 2.592, 11.483], [0.36, 6.573, 9.869], [7.885, 6.544, 11.948], [4.881, 5.726, 23.635], [-0.111, -0.735, 23.085], [3.311, -0.826, 25.235], [6.803, 0.436, 26.814], [6.942, 2.969, 21.699], [-0.082, 4.402, 23.14], [3.658, -0.839, 22.066], [5.049, 1.587, 27.243], [6.634, 8.119, 20.974], [5.183, 6.927, 22.122], [8.549, 3.022, 25.712], [8.697, 8.61, 23.491], [3.31, 4.424, 25.229], [8.556, -0.854, 27.188], [-0.2, -0.82, 25.23], [3.305, 5.684, 26.811], [4.915, 3.232, 18.917], [5.246, 3.088, 16.34], [8.559, 6.837, 27.241], [6.806, 7.152, 25.428], [3.308, 7.151, 25.422], [3.103, 2.811, 21.491], [5.066, 0.678, 21.818], [3.304, 0.436, 26.814], [4.302, -0.969, 20.166], [3.405, 4.23, 23.071], [1.533, 3.076, 23.53], [6.64, 4.36, 23.162], [4.862, 4.702, 21.44], [-0.199, 0.437, 26.813], [6.415, 1.48, 19.637], [-0.2, 1.904, 25.421], [-0.198, 5.687, 26.808], [1.81, 5.5, 22.879], [-0.145, 3.424, 21.439], [8.739, 1.895, 21.154], [5.06, -0.854, 27.186], [3.303, 1.898, 25.419], [1.553, 4.394, 27.173], [8.556, 8.274, 25.714], [6.799, 4.43, 25.23], [1.552, 3.017, 25.709], [6.801, 1.903, 25.423], [-0.205, 4.427, 25.228], [2.133, 1.985, 19.22], [0.192, 2.612, 17.346], [4.952, 8.579, 23.262], [6.25, -0.442, 20.303], [7.171, 6.132, 22.422], [1.553, 6.834, 27.239], [-0.587, 6.178, 22.348], [1.219, 1.91, 21.387], [8.557, 3.58, 23.597], [5.054, 4.394, 27.187], [1.457, 9.155, 19.098], [5.053, 6.836, 27.244], [1.286, 7.161, 21.967], [5.059, 8.27, 25.717], [6.811, -0.821, 25.232], [8.474, 7.563, 21.785], [5.115, 2.629, 20.924], [5.052, 3.021, 25.713], [5.052, 3.06, 23.58], [8.551, 1.588, 27.241], [1.553, -0.855, 27.181], [6.805, 5.684, 26.815], [1.552, 1.586, 27.239], [1.417, 8.42, 23.526], [-0.485, 1.173, 22.614], [-0.194, 7.154, 25.417], [8.55, 4.396, 27.183], [1.556, 8.27, 25.714], [2.326, 4.291, 17.595], [1.214, -0.889, 15.079], [1.135, 6.466, 19.913], [1.859, 0.101, 22.082], [0.084, 7.486, 17.457], [-0.74, 6.485, 15.544], [2.816, 7.128, 17.758], [7.905, 7.662, 16.303], [7.098, 9.494, 18.297], [8.459, 3.678, 19.602], [0.747, 8.01, 14.684], [5.294, 7.736, 17.097], [-0.284, 1.306, 20.008], [1.841, 2.695, 17.686], [7.48, 2.13, 17.399], [0.11, -0.233, 16.211], [9.414, 0.724, 17.971], [7.84, 0.094, 21.433], [3.255, 7.595, 21.524], [6.318, -0.748, 15.488], [6.716, 5.346, 18.202], [6.657, 8.692, 16.784], [3.234, -0.283, 18.289], [5.101, 0.664, 17.42], [1.373, 7.547, 18.554], [9.356, 5.117, 17.408], [5.806, 2.203, 17.691], [8.314, 5.165, 18.756], [-0.221, 8.574, 21.423], [1.207, 0.052, 13.657], [4.353, 5.457, 18.109], [6.633, 0.449, 23.446], [2.681, 1.779, 16.54], [2.808, -0.905, 15.753], [8.717, 6.518, 19.776], [4.392, 0.735, 15.209]]}, "run_times": ["melt and quench of 2 cells with the learned potential PET-MAD, 64 runs (180 atoms): 3,535 to 6,091 s each on 4 vCPUs (AMD EPYC).", "r²SCAN relaxation, 128 runs (180 atoms): 208 to 1,401 s each on 16 vCPUs (AMD EPYC, Intel Xeon).", "HSE06 single point (180 atoms): 2,008 s on 16 vCPUs (AMD EPYC)."]}